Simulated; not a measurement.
{"formula": "Ni7PdPt3", "space_group": "P1", "property": "band gap", "method": {"name": "HSE06, without phonons or spin–orbit coupling", "program": "dft", "known_error": "In our tests HSE06 closed several narrow gaps, of up to 0.3 eV, and an optical one of 0.75 eV. A zero can also be false where the real crystal has a lower symmetry."}, "notes": ["The remaining notes are on the crystal's structure and ground state.", "r²SCAN can give a metal moments that are too large, or that the real one lacks, and can choose the wrong order."], "values": {"band_gap_eV": 0.0}, "structure": {"cell": {"a": 4.478, "b": 5.787, "c": 5.847, "alpha": 107.29, "beta": 104.66, "gamma": 96.64}, "sites": [["Ni", "1a", 0, 0, 0], ["Ni", "1a", 0.0905, 0.8199, 0.3632], ["Ni", "1a", 0.1856, 0.6386, 0.7267], ["Ni", "1a", 0.3609, 0.2744, 0.4611], ["Ni", "1a", 0.4562, 0.0922, 0.8146], ["Ni", "1a", 0.7319, 0.5489, 0.9144], ["Ni", "1a", 0.8283, 0.366, 0.2763], ["Pd", "1a", 0.2763, 0.4492, 0.0947], ["Pt", "1a", 0.5417, 0.9179, 0.1693], ["Pt", "1a", 0.6415, 0.7239, 0.5553], ["Pt", "1a", 0.9122, 0.192, 0.6376]], "relaxed_in": "r²SCAN", "starting_structure": "a calculated one from the Alexandria database"}, "ground_state": {"method": "r²SCAN", "program": "dft", "energy_above_hull_meV_per_atom": 34, "band_gap_eV": 0.0, "band_gap_with_spin_orbit_eV": 0.0, "magnetic_order": "ferromagnetic"}, "notes_on_the_results": {"notes": ["Neither spin has a gap at the Fermi level in HSE06."]}, "run_times": {"this_property": ["HSE06 single point with band energies (11 atoms, 120 k-points, bands at 14 k-points, spin-polarised): 9.2 min on 16 vCPUs (AMD EPYC).", "HSE06 single point (11 atoms, 120 k-points, spin-polarised): 4.5 min on 16 vCPUs (AMD EPYC).", "Together these used 3.7 vCPU-hours."]}}